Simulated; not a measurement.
{"formula": "Np4PuS5", "space_group": "I4/m", "property": "band gap", "method": {"name": "HSE06, without phonons or spin–orbit coupling", "program": "dft", "known_error": "In our tests HSE06 left no gap in two magnets that are measured to have one of about 1 eV or more."}, "notes": ["The calculation keeps the crystal's symmetry, so it could miss a gap that needs orbitals or charges to order, or atoms to pair.", "The remaining notes are on the crystal's structure and ground state.", "A partly filled 5f shell has several states in r²SCAN, and a calculation can end in one that is up to 0.1 eV per atom above the lowest, with another gap and another ranking of the magnetic orders. In our tests, r²SCAN's volumes for metals with moments on uranium, plutonium or americium ran from 6% too small to 15% too large.", "The ground state's moments on neptunium and plutonium are the spins alone, without the orbital moments that spin–orbit coupling brings. The real moments on neptunium and plutonium, and their order, may be quite different, and in many such metals they vanish.", "DFT can miss strong correlation in the 5f bands of neptunium and plutonium, so the real states at the Fermi level may be quite different.", "r²SCAN can give a metal moments that are too large, or that the real one lacks, and can choose the wrong order."], "caution": "The crystal's structure or ground state is in some doubt; see the notes after the results.", "values": {"band_gap_eV": 0.0}, "structure": {"cell": {"a": 8.936, "c": 5.653}, "sites": [["Np", "8h", 0.2009, 0.3998, 0], ["Pu", "2a", 0, 0, 0], ["S", "2b", 0, 0, 0.5], ["S", "8h", 0.0998, 0.6999, 0]], "relaxed_in": "r²SCAN", "starting_structure": "a calculated one from the Alexandria database"}, "ground_state": {"method": "r²SCAN", "program": "dft", "energy_above_hull_meV_per_atom": 1, "band_gap_eV": 0.0, "band_gap_with_spin_orbit_eV": 0.0, "magnetic_order": "antiferromagnetic"}, "notes_on_the_results": {"notes": ["The remaining notes are on the crystal's structure and ground state.", "In its magnetic order, a distortion strains the crystal by up to 1.2% and shifts atoms by up to 0.03 Å, which is averaged out in the structure that is given."]}, "run_times": {"this_property": ["HSE06 single point with band energies, 2 runs (20 atoms, 40 k-points, bands at 11 k-points, spin-polarised): 1.8 to 2.9 h each on 32 vCPUs.", "PBEsol+U single point (20 atoms, 8 k-points, spin-polarised): 2.9 min on 16 vCPUs (AMD EPYC).", "PBEsol+U single point, 2 runs (20 atoms, 8 k-points, spin-polarised): 37 to 45 s each on 4 vCPUs (AMD EPYC).", "PBEsol+U search for the lowest filling of the orbitals (20 atoms, 8 k-points, spin-polarised, light settings): 5.5 min on 4 vCPUs (AMD EPYC).", "HSE06 single point with band energies, with its SCF unconverged, 4 runs (20 atoms, 40 k-points, bands at 11 k-points, spin-polarised): 7.1 to 14 min each on 32 vCPUs, summing to 38 min.", "Together these used 173 vCPU-hours."]}}